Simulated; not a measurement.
{"formula": "Ca3GaAl", "space_group": "Cmcm", "property": "electric field gradients and quadrupole couplings", "method": {"name": "r²SCAN", "program": "dft", "known_error": "In our tests on 74 crystals, 83 quadrupole couplings of various elements lay typically 10% from the measured ones, and within 25% four times in five, though small ones can be far off."}, "notes": ["The gradients are for atoms at rest. Vzz is the tensor's principal value of largest size. A coupling is the size of eQVzz/h, for the isotope's tabulated quadrupole moment Q (Stone, IAEA, INDC(NDS)-0833, 2021). A site's number counts its element's sites in the structure's order."], "caution": "Some of these results are doubtful; see the notes after them.", "values": {"sites": {"Ca1": {"Vzz_1e21_V_per_m2": 0.2, "asymmetry": 0.54, "isotope": "43Ca", "quadrupole_coupling_size_MHz": 0.2, "highest_NQR_line_MHz": 0.042}, "Ca2": {"Vzz_1e21_V_per_m2": 0.02}, "Ca3": {"Vzz_1e21_V_per_m2": 0.19, "asymmetry": 0.71, "isotope": "43Ca", "quadrupole_coupling_size_MHz": 0.184, "highest_NQR_line_MHz": 0.037}, "Ga": {"Vzz_1e21_V_per_m2": -1.23, "asymmetry": 0.02, "isotope": "69Ga", "quadrupole_coupling_size_MHz": 5.08, "highest_NQR_line_MHz": 2.54}, "Al": {"Vzz_1e21_V_per_m2": -0.44, "asymmetry": 0.07, "Vzz_axis": "along b", "isotope": "27Al", "quadrupole_coupling_size_MHz": 1.58, "highest_NQR_line_MHz": 0.473}}}, "structure": {"cell": {"a": 5.213, "b": 20.966, "c": 5.205}, "sites": [["Ca", "4c", 0, 0.0745, 0.25], ["Ca", "4c", 0, 0.2498, 0.25], ["Ca", "4c", 0, 0.4248, 0.25], ["Ga", "4c", 0, 0.66, 0.25], ["Al", "4c", 0, 0.8396, 0.25]], "relaxed_in": "r²SCAN", "starting_structure": "a calculated one from the Alexandria database"}, "ground_state": {"method": "r²SCAN", "program": "dft", "energy_above_hull_meV_per_atom": 81, "magnetic_order": "none"}, "notes_on_the_results": {"notes": ["At Al, a coarser mesh of k-points changes the gradient by 8%.", "By Löwdin's projections, Al's p orbital along the axis of Vzz holds 0.90 electrons, and the two across it 0.77 each on average. These counts move charge from anions to cations, so they compare only between sites with like neighbours, and to about 0.03 electron. In our tests an imbalance of under 0.2 electron followed the gradient poorly.", "At Ca1, Ca2, Ca3 and Ga, a coarser mesh of k-points may change the gradient by up to a quarter, or by 0.04 × 10²¹ V/m² where it is small.", "At Ca2 the asymmetry comes out as 1.00, and 43Ca's coupling and highest NQR line as 0.02 and 0.004 MHz. Only Vzz is given as a value, and it shows only that the gradient is near zero, since in a metal so small a one may be mostly the k-mesh's noise.", "Where the asymmetry is near 1, Vzz's sign and axis say little."]}, "run_times": {"this_property": ["r²SCAN single point with electric field gradients, 2 runs (10 atoms): 14 s (1,440 k-points) and 14 s (630 k-points) on 16 vCPUs (AMD EPYC).", "r²SCAN single point (10 atoms, 320 k-points): 27 s on 4 vCPUs (AMD EPYC).", "Together these used 9.3 vCPU-minutes."]}}